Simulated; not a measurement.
{"formula": "K3B6O10Cl", "space_group": "R3m", "property": "a U for most anions' p and metals' d shells, and the gap", "method": {"name": "ACBN0, starting from the crystal as relaxed in r²SCAN", "program": "Octopus 16.4; Quantum ESPRESSO 7.5", "run_in": "PBEsol+U by ACBN0", "as_run": ["Octopus calculated a U, less its J, for each shell below, from its own orbitals and occupations by ACBN0, self-consistently in PBEsol, without spin or spin–orbit coupling and with no atom moved."], "by_quantity": ["band gap: PBEsol with ACBN0's U's"], "in_general": "ACBN0 gives most anions' p shells and most metals' filled or filling d shells a U, from their Hartree–Fock energy, self-consistently in PBEsol without spin–orbit coupling. Its orbitals aren't orthogonalised, which can change gaps by 1 eV. A magnet starts from its ground state's order, and its orbitals' states aren't searched. On 67 crystals, four magnetic, our tests missed measured gaps by 0.5 eV on average, and by up to 2.4. Octopus calculates the U's and the bands, and Quantum ESPRESSO checks the gap with the same U's. Our own scripts read the gaps from them."}, "notes": ["Octopus calculated a U, less its J, for each shell below, from its own orbitals and occupations by ACBN0, self-consistently in PBEsol, without spin or spin–orbit coupling and with no atom moved.", "The band edges were sought on the k-mesh, and at the ground state's own edges and nearest valleys."], "values": {"band_gap_by_ACBN0_in_eV": 7.99, "mean_U_of_the_most_electronegative_anion's_p_shell_by_ACBN0_in_eV": 7.4}, "structure": {"cell": {"a": 10.073, "c": 8.86}, "sites": [["K", "9b", 0.1538, 0.8462, 0], ["B", "9b", 0.1506, 0.8494, 0.5538], ["B", "9b", 0.246, 0.754, 0.3354], ["O", "3a", 0, 0, 0.6601], ["O", "9b", 0.2228, 0.7772, 0.4925], ["O", "18c", 0.0994, 0.4319, 0.257], ["Cl", "3a", 0, 0, 0.2098]], "relaxed_in": "r²SCAN", "starting_structure": "a measured one from the Crystallography Open Database"}, "notes_on_the_results": {"notes": ["Hubbard U: Cl 3p 6.01, O1 2p 7.09, O2 2p 7.58 and O3 2p 7.30 eV. No other shell gets one. A state counts towards a U by its share on that shell, so the U is smaller, often by half, where the shell's band mixes with another.", "Band gap: those U's give 7.99 eV (Quantum ESPRESSO, which checks it, gives 7.97 eV). It is direct. In plain PBEsol, on the same structure, the gap is 5.39 eV."]}, "run_times": {"this_calculation": ["Octopus, PBEsol ACBN0 self-consistent DFT+U ground state with a second run without U (20 atoms, 2×2×2 k-mesh, 38×38×38 real-space grid): 8.8 min on 16 vCPUs (AMD EPYC)."]}}